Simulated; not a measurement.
{"material": "CuPd(110) on BaO-ended BaZrO₃(001) (cubic perovskite structure)", "family": "metal films on oxides and halides", "design": {"metal": "CuPd(110)", "substrate": "BaZrO3(001):BaO"}, "interface": "CuPd(110) on BaO-ended BaZrO₃(001) (cubic perovskite structure)", "metal_structure": "caesium chloride", "model": "A clean film on a clean face, at 0 K. It is strained to a common cell with at least six of its atoms to a layer, and never to a smaller one or a multiple of that, even where the two lattices match, so it usually meets the face at many different sites. The work of adhesion is the work to part them, or twice the metal's surface energy if that is less. The contact angle follows from it by the Young–Dupré equation.", "method": "r²SCAN+rVV10 with PAW at 450 eV, in the DFT code. The learned potential PET-MAD searched for the face's reconstruction and the film's placing, and DFT relaxed the lowest that it found, with the ceramic's lower half held and the film's outer layers rigid. There is no dipole correction. Each material's crystal and surface energy, and an insulator's band edges, were calculated once beforehand, and aren't among this design's timed runs.", "check_against_measurements": {"summary": "The work of adhesion was compared with published wetting, mostly read at second hand (Harding 1970, Ogino 1973, Li 1992, Gladkikh 2015, and others). Nearly all is of liquid drops, whose works were divided by 0.78, the median ratio of the liquids' measured tensions to the calculated surface energies. On 46 pairs, changes were 0.73 J/m² off, against 0.84 for predicting none, but changes of substrate alone were no better than predicting none, and Fe, Co and Ni on silica came out about 1 J/m² too low. So the least change is supported only for a change of metal. A single contact angle, fitted to all pairs, does better, at 0.60. Pairs that reacted in the laboratory were left out, though some are allowed here, such as Ti on MgO. The angle was not scored, and the height and the barrier are unchecked. Three pairs that were found later, on Y₂O₃ and BaTiO₃, were missed by 0.4 to 0.6 J/m², and leave those figures nearly as they are. Only 16 of the listed crystals were compared, so the rest are unchecked, as are films of Sb, Bi and compounds.", "properties": {"work of adhesion": {"bar": "missed, with an error in a change of 0.73 J/m² where at most 0.45 was allowed, and 73% of signs right where 80% were needed", "least_change_taken_as_resolved": "0.8 J/m²"}}, "failed": {"a work of adhesion's change between two substrates": "an error in a change of 0.68 J/m², against a bar of 0.45 and 0.60 for predicting no change"}}, "warnings": ["The film is perfectly ordered, and none of its elements is let gather at a face. Its contact angle is only formal."], "work_of_adhesion_J_per_m2": 1.07, "work_to_part_J_per_m2": 1.07, "work_to_part_before_sides_relax_J_per_m2": 1.49, "work_to_part_by_PET_MAD_J_per_m2": 0.81, "given_back_as_sides_relax_J_per_m2": {"film": 0.35, "ceramic": 0.07}, "contact_angle_degrees": 117, "metal_surface_energy_J_per_m2": 1.95, "ceramic_surface_energy_mean_of_both_faces_J_per_m2": 1.36, "first_layer_above_highest_ceramic_atom_angstrom": 2.42, "first_layer_to_nearest_ceramic_atom": {"Cu–Ba": {"least_angstrom": 3.38, "mean_angstrom": 3.47, "film_atoms": 7, "film_atoms_near_the_least": 7, "near_means_within_angstrom": 0.35}, "Cu–O": {"least_angstrom": 1.97, "mean_angstrom": 2.5, "film_atoms": 7, "film_atoms_near_the_least": 4, "near_means_within_angstrom": 0.35}, "Cu–Zr": {"least_angstrom": 4.07, "mean_angstrom": 4.47, "film_atoms": 7, "film_atoms_near_the_least": 4, "near_means_within_angstrom": 0.35}, "Pd–Ba": {"least_angstrom": 2.84, "mean_angstrom": 3.06, "film_atoms": 7, "film_atoms_near_the_least": 6, "near_means_within_angstrom": 0.35}, "Pd–O": {"least_angstrom": 3.42, "mean_angstrom": 3.58, "film_atoms": 7, "film_atoms_near_the_least": 5, "near_means_within_angstrom": 0.35}, "Pd–Zr": {"least_angstrom": 5.16, "mean_angstrom": 5.31, "film_atoms": 7, "film_atoms_near_the_least": 7, "near_means_within_angstrom": 0.35}}, "in_the_top_angstrom_of_a_cell_of_the_bare_face": "1 O and 1 Ba", "area_angstrom2": 87.9, "film_principal_strains": [0.0099, -0.0003], "angle_as_laid_between_film_shortest_in_plane_bond_and_face_shortest_repeat_degrees": 35.5, "k_mesh": [6, 1, 1], "electron_barrier_with_HSE06_edges_eV": 2.13, "ceramic_HSE06_gap_on_its_mesh_eV": 4.71, "barrier_range_over_the_middle_atoms_eV": 0.81, "barrier_definition": "The bulk's HSE06 conduction edge, lined up on the electrostatic potential at the slab's middle atoms, less the slab's r²SCAN+rVV10 Fermi level. The range is the span of those atoms' line-ups. That span is between single sites of a thin, relaxed slab, and isn't the mean's error. In 173 test designs the innermost atoms alone moved the mean by at most about 0.25 eV.", "bulk_HSE06_and_r2SCAN_edges_seconds_on_16_CPUs": 10, "crystals": ["CuPd is indexed in Pm-3m, with a = 2.966 Å, as DFT relaxed it. It started from the Crystallography Open Database's entry 9008813, which PET-MAD relaxed first."], "structure_relaxed_by_PET_MAD": {"cell_angstrom": [[4.193, 0.0, 0.0], [0.0, 20.966, 0.0], [0.0, 0.0, 26.121]], "elements": ["Ba", "Ba", "Ba", "Ba", "Ba", "O", "O", "O", "O", "O", "Zr", "Zr", "Zr", "Zr", "Zr", "O", "O", "O", "O", "O", "O", "O", "O", "O", "O", "Ba", "Ba", "Ba", "Ba", "Ba", "O", "O", "O", "O", "O", "Zr", "Zr", "Zr", "Zr", "Zr", "O", "O", "O", "O", "O", "O", "O", "O", "O", "O", "Pd", "Pd", "Pd", "Pd", "Pd", "Pd", "Pd", "Cu", "Cu", "Cu", "Cu", "Cu", "Cu", "Cu", "Pd", "Pd", "Pd", "Pd", "Pd", "Pd", "Pd", "Cu", "Cu", "Cu", "Cu", "Cu", "Cu", "Cu", "Pd", "Pd", "Pd", "Pd", "Pd", "Pd", "Pd", "Cu", "Cu", "Cu", "Cu", "Cu", "Cu", "Cu", "Pd", "Pd", "Pd", "Pd", "Pd", "Pd", "Pd", "Cu", "Cu", "Cu", "Cu", "Cu", "Cu", "Cu"], "positions_angstrom": [[4.19, 0.002, 11.639], [4.19, 4.234, 11.524], [4.19, 8.46, 11.609], [4.188, 12.509, 11.608], [4.189, 16.736, 11.525], [2.094, 18.698, 11.742], [2.097, 2.277, 11.739], [2.095, 6.23, 11.734], [2.101, 10.478, 11.656], [2.096, 14.745, 11.732], [2.094, 18.857, 9.67], [2.095, 2.113, 9.668], [2.095, 6.307, 9.652], [2.095, 10.484, 9.648], [2.095, 14.663, 9.651], [-0.001, 18.894, 9.629], [-0.0, 2.07, 9.625], [-0.0, 6.294, 9.62], [0.0, 10.484, 9.583], [-0.001, 14.671, 9.617], [2.097, 0.001, 9.744], [2.097, 4.197, 9.556], [2.098, 8.374, 9.619], [2.097, 12.594, 9.627], [2.096, 16.772, 9.558], [0.0, 0.0, 7.491], [0.0, 4.193, 7.491], [0.0, 8.387, 7.491], [0.0, 12.58, 7.491], [0.0, 16.773, 7.491], [2.097, 18.87, 7.491], [2.097, 2.097, 7.491], [2.097, 6.29, 7.491], [2.097, 10.483, 7.491], [2.097, 14.676, 7.491], [2.097, 18.87, 5.516], [2.097, 2.097, 5.516], [2.097, 6.29, 5.516], [2.097, 10.483, 5.516], [2.097, 14.677, 5.516], [4.193, 18.87, 5.502], [4.193, 2.097, 5.502], [4.193, 6.29, 5.502], [4.193, 10.483, 5.502], [4.193, 14.676, 5.502], [2.096, -0.0, 5.5], [2.096, 4.193, 5.5], [2.096, 8.386, 5.5], [2.096, 12.58, 5.5], [2.096, 16.773, 5.5], [4.188, 19.487, 14.469], [4.188, 22.485, 14.471], [4.189, 25.413, 14.406], [4.188, 28.404, 14.454], [4.186, 31.472, 14.426], [4.188, 34.533, 14.456], [4.189, 37.513, 14.408], [2.092, 20.987, 14.394], [2.092, 23.722, 13.693], [2.092, 27.005, 13.707], [2.09, 29.965, 14.356], [2.09, 32.978, 14.363], [2.092, 35.909, 13.702], [2.092, 39.204, 13.698], [2.09, 19.413, 16.375], [2.091, 22.561, 16.377], [2.09, 25.477, 16.192], [2.09, 28.387, 16.355], [2.089, 31.47, 16.442], [2.09, 34.557, 16.356], [2.09, 37.468, 16.195], [4.186, 20.986, 16.494], [4.186, 24.017, 16.506], [4.186, 26.917, 16.49], [4.185, 29.945, 16.463], [4.185, 32.995, 16.465], [4.185, 36.023, 16.493], [4.185, 38.924, 16.503], [4.195, 19.49, 18.524], [4.195, 22.486, 18.524], [4.195, 25.481, 18.524], [4.195, 28.476, 18.524], [4.195, 31.471, 18.524], [4.195, 34.466, 18.524], [4.195, 37.462, 18.524], [2.098, 20.988, 18.524], [2.098, 23.983, 18.524], [2.098, 26.978, 18.524], [2.098, 29.973, 18.524], [2.098, 32.969, 18.524], [2.098, 35.964, 18.524], [2.098, 38.959, 18.524], [2.098, 19.49, 20.621], [2.098, 22.486, 20.621], [2.098, 25.481, 20.621], [2.098, 28.476, 20.621], [2.098, 31.471, 20.621], [2.098, 34.466, 20.621], [2.098, 37.462, 20.621], [4.195, 20.988, 20.621], [4.195, 23.983, 20.621], [4.195, 26.978, 20.621], [4.195, 29.973, 20.621], [4.195, 32.969, 20.621], [4.195, 35.964, 20.621], [4.195, 38.959, 20.621]]}, "structure_relaxed_by_DFT": {"cell_angstrom": [[4.193, 0.0, 0.0], [0.0, 20.966, 0.0], [0.0, 0.0, 26.121]], "elements": ["Ba", "Ba", "Ba", "Ba", "Ba", "O", "O", "O", "O", "O", "Zr", "Zr", "Zr", "Zr", "Zr", "O", "O", "O", "O", "O", "O", "O", "O", "O", "O", "Ba", "Ba", "Ba", "Ba", "Ba", "O", "O", "O", "O", "O", "Zr", "Zr", "Zr", "Zr", "Zr", "O", "O", "O", "O", "O", "O", "O", "O", "O", "O", "Pd", "Pd", "Pd", "Pd", "Pd", "Pd", "Pd", "Cu", "Cu", "Cu", "Cu", "Cu", "Cu", "Cu", "Pd", "Pd", "Pd", "Pd", "Pd", "Pd", "Pd", "Cu", "Cu", "Cu", "Cu", "Cu", "Cu", "Cu", "Pd", "Pd", "Pd", "Pd", "Pd", "Pd", "Pd", "Cu", "Cu", "Cu", "Cu", "Cu", "Cu", "Cu", "Pd", "Pd", "Pd", "Pd", "Pd", "Pd", "Pd", "Cu", "Cu", "Cu", "Cu", "Cu", "Cu", "Cu"], "positions_angstrom": [[4.192, 0.001, 11.596], [4.192, 4.232, 11.502], [4.192, 8.462, 11.568], [4.192, 12.505, 11.57], [4.192, 16.738, 11.503], [2.095, 18.698, 11.747], [2.095, 2.275, 11.747], [2.095, 6.228, 11.741], [2.096, 10.48, 11.647], [2.095, 14.746, 11.742], [2.096, 18.854, 9.655], [2.096, 2.115, 9.656], [2.096, 6.306, 9.64], [2.096, 10.484, 9.632], [2.096, 14.662, 9.641], [-0.001, 18.896, 9.637], [-0.001, 2.072, 9.638], [-0.001, 6.298, 9.63], [-0.001, 10.484, 9.583], [-0.001, 14.67, 9.632], [2.095, 0.001, 9.739], [2.096, 4.197, 9.567], [2.095, 8.374, 9.625], [2.095, 12.594, 9.63], [2.096, 16.772, 9.567], [0.0, 0.0, 7.491], [0.0, 4.193, 7.491], [0.0, 8.387, 7.491], [0.0, 12.58, 7.491], [0.0, 16.773, 7.491], [2.097, 18.87, 7.491], [2.097, 2.097, 7.491], [2.097, 6.29, 7.491], [2.097, 10.483, 7.491], [2.097, 14.676, 7.491], [2.097, 18.87, 5.516], [2.097, 2.097, 5.516], [2.097, 6.29, 5.516], [2.097, 10.483, 5.516], [2.097, 14.677, 5.516], [4.193, 18.87, 5.502], [4.193, 2.097, 5.502], [4.193, 6.29, 5.502], [4.193, 10.483, 5.502], [4.193, 14.676, 5.502], [2.096, -0.0, 5.5], [2.096, 4.193, 5.5], [2.096, 8.386, 5.5], [2.096, 12.58, 5.5], [2.096, 16.773, 5.5], [4.189, 19.497, 14.393], [4.189, 22.464, 14.393], [4.189, 25.425, 14.336], [4.189, 28.433, 14.382], [4.188, 31.466, 14.352], [4.189, 34.495, 14.383], [4.189, 37.502, 14.336], [2.092, 20.981, 14.356], [2.092, 23.706, 13.698], [2.093, 27.036, 13.705], [2.092, 29.985, 14.302], [2.092, 32.948, 14.309], [2.093, 35.882, 13.706], [2.092, 39.215, 13.7], [2.093, 19.405, 16.307], [2.093, 22.56, 16.306], [2.093, 25.475, 16.12], [2.093, 28.389, 16.274], [2.093, 31.465, 16.371], [2.093, 34.545, 16.276], [2.093, 37.458, 16.119], [4.19, 20.983, 16.411], [4.19, 24.009, 16.412], [4.19, 26.926, 16.402], [4.19, 29.952, 16.383], [4.19, 32.98, 16.384], [4.19, 36.006, 16.402], [4.19, 38.923, 16.411], [4.193, 19.486, 18.419], [4.193, 22.482, 18.419], [4.193, 25.477, 18.419], [4.193, 28.472, 18.419], [4.193, 31.467, 18.419], [4.193, 34.462, 18.419], [4.193, 37.458, 18.419], [2.097, 20.984, 18.419], [2.097, 23.979, 18.419], [2.097, 26.974, 18.419], [2.097, 29.97, 18.419], [2.097, 32.965, 18.419], [2.097, 35.96, 18.419], [2.097, 38.955, 18.419], [2.097, 19.486, 20.516], [2.097, 22.482, 20.516], [2.097, 25.477, 20.516], [2.097, 28.472, 20.516], [2.097, 31.467, 20.516], [2.097, 34.462, 20.516], [2.097, 37.458, 20.516], [4.193, 20.984, 20.516], [4.193, 23.979, 20.516], [4.193, 26.974, 20.516], [4.193, 29.97, 20.516], [4.193, 32.965, 20.516], [4.193, 35.96, 20.516], [4.193, 38.955, 20.516]]}, "run_times": ["search of a film's placings with PET-MAD (106 atoms): 82 s on 16 vCPUs (AMD EPYC).", "r²SCAN+rVV10 relaxation of a slab, 5 runs (50 to 106 atoms): 40 to 479 s each on 16 vCPUs (AMD EPYC).", "r²SCAN+rVV10 levels of a slab (106 atoms): 107 s on 16 vCPUs (Intel Xeon)."]}